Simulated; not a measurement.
{"formula": "Na2YbWO4(PO4)", "space_group": "Ibca", "property": "band gap and magnetic moments under pressure", "method": {"name": "r²SCAN, from cells of slightly less and more volume with the shape and atoms relaxed, at 0 K", "program": "dft", "known_error": "In our tests of r²SCAN on nine mostly stiff crystals without moments, the gap's dE/d ln V was on average 1.0 eV from the measured one and its dE/dP 7 meV per GPa, though a soft crystal's error per GPa can be many times that, and those tests say nothing of a magnet's slopes."}, "notes": ["The slopes leave out spin–orbit coupling, which can change them.", "The remaining notes are on the crystal's structure and ground state.", "r²SCAN binds trivalent Yb too weakly, by about 0.6 eV for each Yb atom beyond its usual error, and divalent YbCl₂ by 0.4, in our tests against measurement. It also puts Yb's filled 4f levels too high, which narrows the gap of a compound of divalent Yb or closes it.", "Beside the open 4f shell of trivalent Ce, Eu or Yb, the gap in r²SCAN usually opens at the 4f levels, and was 4 to 8 times too narrow in our tests on five oxides.", "With spin–orbit coupling a gap in r²SCAN is usually too narrow, so it needn't be nearer the real one than the gap without.", "r²SCAN can choose the wrong magnetic order, or give one to a crystal that really has none."], "caution": "Some of these results are doubtful; see the notes after them.", "structure": {"cell": {"a": 6.808, "b": 12.021, "c": 17.95}, "sites": [["Na", "16f", 0.0063, 0.0562, 0.1541], ["Yb", "8d", 0.25, 0.3221, 0], ["W", "8e", 0, 0.25, 0.3232], ["P", "8d", 0.25, 0.0689, 0], ["O", "16f", 0.0445, 0.1298, 0.769], ["O", "16f", 0.0737, 0.1488, 0.0075], ["O", "16f", 0.2122, 0.2246, 0.3799], ["O", "16f", 0.2382, 0.0074, 0.5683]], "relaxed_in": "r²SCAN", "starting_structure": "a calculated one from the Materials Project"}, "values": {"gap_slope_with_pressure_meV_per_GPa": 15.7, "gap_slope_with_log_volume_eV": -1.02, "least_direct_gap_slope_with_log_volume_eV": -0.94, "log_moment_slope_with_log_volume": 0.02, "hydrostatic_bulk_modulus_GPa": 65.2}, "ground_state": {"method": "r²SCAN", "program": "dft", "energy_above_hull_meV_per_atom": 17, "band_gap_eV": 1.03, "band_gap_with_spin_orbit_eV": 0.8, "magnetic_order": "ferromagnetic", "kind_of_order_is_decided_in_this_method": false}, "notes_on_the_results": {"notes": ["With 2% less and more volume (steps of 0.02 in ln V), and the shape and atoms relaxed, in the same magnetic order, the pressure changes by +1.37 and −1.24 GPa, which is a bulk modulus of 65.2 GPa. Each 1% of volume changes a by 0.31%, b by 0.27% and c by 0.42%.", "The r²SCAN gap changes by +19 meV when squeezed and by −22 meV when stretched, so dE/d ln V is −1.02 eV and dE/dP is 15.7 meV per GPa.", "The least direct gap changes by +17 meV when squeezed and by −21 meV when stretched, so its dE/d ln V is −0.94 eV and its dE/dP is 14.5 meV per GPa.", "The integral of the spin density's size, which is 0.08 μB per atom, changes by −0.04% when squeezed and by +0.04% when stretched, so d ln m/d ln V is 0.02. The net moment doesn't change.", "Its elastic constants didn't settle whether the structure is mechanically stable, and these results are for it with its symmetry kept.", "A slope of under 1 eV in the volume is within the method's error, so even its sign is unsure.", "The remaining notes are on the crystal's structure and ground state.", "The magnetic order is undecided, since the lowest states are too close to rank with confidence.", "The gap depends on the order: in r²SCAN and on the same k-points, another state, with opposed spins and no net moment, has a gap that is 0.06 eV wider.", "The ground state's band edges weren't searched for again with spin–orbit coupling, so its gap with that may be too wide."]}, "run_times": {"this_property": ["r²SCAN relaxation in a fixed cell, 6 runs (52 atoms, 72 k-points, spin-polarised): from 5.8 min (1 step) to 27 min (9 steps) on 16 vCPUs (Intel Xeon), summing to 90 min.", "r²SCAN single point with band energies, 3 runs (52 atoms, 72 k-points, bands at 42 k-points, spin-polarised): 87 s to 3.0 min each on 16 vCPUs (Intel Xeon), summing to 6.2 min.", "Together these used 26 vCPU-hours."]}}